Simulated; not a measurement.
{"formula": "SrCaBiI", "space_group": "R-3m", "property": "refractive index and optical absorption", "method": {"name": "r²SCAN+rVV10 by independent particles, moved to HSE06's gap, without excitons, local fields, phonons or spin–orbit coupling", "program": "dft", "known_error": "In our tests on 54 crystals with direct gaps over 1.2 eV, it missed the refractive index measured below the gap by 3% on average, while Abbe numbers were about a quarter too high, and absorption near the edge was often only half the measured."}, "notes": ["Local fields would lower the index and the absorption most for light polarised perpendicular to its layers. In our tests on four layered semiconductors, that index less the one within the layers was 0.2 to 0.6 too high, so a large birefringence may be half the real one, and a small one many times too small or of the wrong sign. If p, d or f levels of Bi and I form a band edge, spin–orbit coupling mixes them, which can shrink the spread between polarisations.", "The onsets share the error of HSE06's gap. In our tests on 56 compounds of Tl, Pb or Bi, HSE06 without spin–orbit coupling missed the measured gap by 0.5 eV on average, and was usually too wide.", "Coordinates of k are in the reciprocal axes of the conventional cell.", "The remaining notes are on the crystal's structure and ground state.", "Without spin–orbit coupling, the gap in r²SCAN+rVV10 of a compound of Pb, Bi or Po can be far wider than the real one, as it is in PbTe and Bi₂Te₃.", "With spin–orbit coupling a gap in r²SCAN+rVV10 is usually too narrow, so it needn't be nearer the real one than the gap without."], "caution": "Some of these results are doubtful; see the notes after them.", "structure": {"cell": {"a": 5.126, "c": 42.659}, "sites": [["Sr", "6c", 0, 0, 0.0965], ["Ca", "6c", 0, 0, 0.306], ["Bi", "6c", 0, 0, 0.3837], ["I", "6c", 0, 0, 0.2013]], "relaxed_in": "r²SCAN+rVV10", "starting_structure": "a calculated one from the Alexandria database"}, "values": {"refractive_index_at_long_wavelengths": 2.44, "electronic_permittivity": 5.94, "refractive_index_at_589_nm": 2.78, "refractive_index_at_589_nm_by_polarisation": {"across c": 2.81, "along c": 2.7}, "birefringence_at_long_wavelengths": 0.047, "birefringence_at_589_nm": 0.117, "abbe_number": null, "onset_of_direct_absorption_at_1_per_μm_eV": 2.56, "onset_above_band_gap_eV": 0.1, "onset_of_direct_absorption_at_10_per_μm_eV": 2.7, "direct_absorption_at_589_nm_per_μm": 0, "efficiency_of_an_ideal_solar_cell_0.5_μm_thick_by_direct_absorption_percent": 11.0}, "ground_state": {"method": "r²SCAN+rVV10", "program": "dft", "energy_above_hull_meV_per_atom": 48, "magnetic_order": "none"}, "notes_on_the_results": {"notes": ["Every transition is moved up by 0.20 eV, which makes the least direct gap 2.54 eV, as in HSE06. The band gap in HSE06 is 2.46 eV, and without phonons nothing is absorbed between the two.", "The transition across r²SCAN+rVV10's least direct gap, at the zone-boundary point k = (0, 0.5, 1), is allowed: its Kane energy 2|p|²/m is 1.40 eV, as a mean over polarisations (2.1 across c and 0.00 along c). That is summed over the 2 transitions within about 0.03 eV of the lowest.", "Some polarisation reaches 1 per μm at 2.55 eV, and at 2.67 eV all of them do, a spread of 0.12 eV. By axis, it is first reached at 2.55 eV across c and 2.67 eV along c.", "Up to 10 eV, the mean ε₂, smoothed by 0.1 eV, has peaks of 11 at 3.7 eV, 8.9 at 4.3 eV and 6.3 at 5.6 eV.", "The mean index rises by 0.5522 from 656 to 486 nm, for an Abbe number of 3.2, which doesn't count, since the crystal absorbs at or near those wavelengths.", "Sunlight (AM1.5G) offers 6.8 mA/cm² above the band gap of 2.46 eV, of which a film 500 nm thick on a mirror, with no reflection at its front, absorbs 5.5 by direct transitions. With only the radiative loss of a perfect absorber with that gap, a film's efficiency would be 11.0%.", "Spin–orbit coupling, which is left out, narrows the least direct gap by 0.48 eV, and may move the onsets by as much. The absorption at 589 nm could then be much stronger. A solar cell's efficiency could be far from this one."]}, "run_times": {"this_property": ["HSE06 single point with band energies (8 atoms, 49 k-points, bands at 4 k-points): 46 s on 16 vCPUs (Intel Xeon).", "r²SCAN+rVV10 single point with independent-particle optics (8 atoms, 64 k-points, 127 bands, k·p interpolation between the k-points): 65 s on 4 vCPUs (Intel Xeon).", "r²SCAN+rVV10 single point with independent-particle optics (8 atoms, 64 k-points, 1 k-point for the optics, 38 empty bands): 41 s on 4 vCPUs (Intel Xeon).", "Together these used 19 vCPU-minutes."]}}